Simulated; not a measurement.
{"formula": "Hf5TaRu4", "space_group": "P4/mmm", "property": "orbital make-up of the electronic states", "method": {"name": "r²SCAN, with Löwdin's projections of the states", "program": "our DFT code", "known_error": "In our tests on 61 crystals, our DFT code and VASP agreed within 0.05 eV on a centre and 1 point on a share nine times in ten, but another choice of orbitals often changes a share by 10 to 60% of itself, and typically moves a centre by 0.1 eV, or by 0.3 for an early metal's d and 0.7 for a metal's p."}, "notes": ["Our DFT code projects the states on free atoms' orbitals, made orthogonal by Löwdin's method, and our own script averages over energy, so counts and shares are approximate.", "A shell's centre is the mean energy of the middle 80% of its filled states, over all its element's atoms, and its marks are the means around their 10% and 90% points. Its count includes its share of the bonds, so a formally empty shell has one too.", "Energies are from the Fermi level, and states are counted down to −12 eV, or −17 for Hf 5d and Ta 5d. A shell may have gaps between its marks, so its centre is a mean and needn't be a level. Weight in a distant band can pull a mark far out, and the centre too.", "Densities of states are of both spins, and are converged to about 5%, except beside narrow peaks and in dips. Those at the Fermi level are averaged over about 0.1 eV, so beside a steep edge they take in its tail.", "The rest of the states lies in shells that aren't named, such as most elements' outer s, or in no orbital, as between the atoms. Most metals' empty p shells aren't projected on, so their neighbours' counts and shares take in part of that weight.", "These states are calculated without spin–orbit coupling, which would split Hf 5d and Ta 5d."], "structure": {"cell": {"a": 3.229, "c": 16.746}, "sites": [["Hf", "1a", 0, 0, 0], ["Hf", "2g", 0, 0, 0.1936], ["Hf", "2g", 0, 0, 0.3863], ["Ta", "1d", 0.5, 0.5, 0.5], ["Ru", "2h", 0.5, 0.5, 0.0963], ["Ru", "2h", 0.5, 0.5, 0.2886]], "relaxed_in": "r²SCAN", "starting_structure": "a calculated one from the Alexandria database"}, "values": {"filled_shells": {"Hf 5d": {"electrons_per_atom": 2.9, "centre_eV": -2.67, "lower_mark_eV": -4.5, "upper_mark_eV": -0.7}, "Ta 5d": {"electrons_per_atom": 4.0, "centre_eV": -1.6, "lower_mark_eV": -3.6, "upper_mark_eV": -0.4}, "Ru 4d": {"electrons_per_atom": 7.4, "centre_eV": -2.75, "lower_mark_eV": -4.3, "upper_mark_eV": -1.4}}, "states_at_the_fermi_level_per_eV_per_atom": 0.39, "mean_states_per_eV_per_atom_in_ranges_from_the_fermi_level": {"−1.5 to 0 eV": 0.69, "−0.3 to 0 eV": 0.47, "0 to 0.3 eV": 0.37, "0 to 1.5 eV": 0.69}, "shares_at_the_fermi_level_percent": {"Hf 5d": 43, "Ta 5d": 20, "Ru 4d": 15, "the rest": 21}, "states_at_the_fermi_level_per_eV_per_atom_of_its_element": {"Hf 5d": 0.34, "Ta 5d": 0.8, "Ru 4d": 0.15}}, "ground_state": {"method": "r²SCAN", "program": "our DFT code", "energy_above_hull_meV_per_atom": 29, "magnetic_order": "none"}, "notes_on_the_results": {"notes": ["Within 1.5 eV of the Fermi level the density of states, per eV and atom and averaged over about 0.1 eV, is highest (1.29) at −1.35 eV. Within 1.5 eV of the Fermi level it is lowest (0.33) at +0.35 eV."]}, "run_times": {"this_property": ["Our DFT code, r²SCAN single point with density of states (10 atoms, 363 k-points, 1,600-point k-mesh for the density of states): 16 s on 16 vCPUs (AMD EPYC)."]}}